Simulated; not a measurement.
{"formula": "C7H14ClNS2Sn", "space_group": "P-1", "property": "electric field gradients and quadrupole couplings", "method": {"name": "r²SCAN+rVV10", "program": "dft", "known_error": "In our tests on 74 crystals, 83 quadrupole couplings of various elements lay typically 10% from the measured ones, and within 25% four times in five, though small ones can be far off."}, "notes": ["The gradients are for atoms at rest. Vzz is the tensor's principal value of largest size. A coupling is the size of eQVzz/h, for the isotope's tabulated quadrupole moment Q (Stone, IAEA, INDC(NDS)-0833, 2021). A site's number counts its element's sites in the structure's order.", "Spin–orbit coupling is left out, which can move the gradients at and beside Sn. In our tests it moved some heavy elements' by next to nothing, and Bi's in Bi₂Se₃ by over half.", "Our tests had no ²H, and no ¹⁴N in a molecule. Where water or a CH₃, NH₃ or NH₄ group turns, a measured coupling is an average, and can be far smaller.", "The remaining notes are on the crystal's structure and ground state.", "In a crystal of molecules, the gap in r²SCAN+rVV10 was typically 35 to 45% narrower than by G₀W₀ in our tests."], "caution": "Some of these results are doubtful; see the notes after them.", "structure": {"cell": {"a": 6.241, "b": 9.772, "c": 10.087, "alpha": 83.88, "beta": 72.59, "gamma": 75.22}, "sites": [["N", "2i", 0.2517, 0.144, 0.1234], ["H", "2i", 0.0245, 0.9045, 0.9253], ["H", "2i", 0.1076, 0.0314, 0.6659], ["H", "2i", 0.0369, 0.5303, 0.8589], ["H", "2i", 0.077, 0.1231, 0.4616], ["H", "2i", 0.0873, 0.7466, 0.3138], ["H", "2i", 0.1788, 0.8458, 0.6835], ["H", "2i", 0.1266, 0.6179, 0.4504], ["H", "2i", 0.1845, 0.9458, 0.1099], ["H", "2i", 0.1417, 0.6023, 0.6869], ["H", "2i", 0.1358, 0.5643, 0.2845], ["H", "2i", 0.2305, 0.2774, 0.2791], ["H", "2i", 0.2401, 0.6387, 0.826], ["H", "2i", 0.2603, 0.9698, 0.3753], ["H", "2i", 0.4746, 0.1338, 0.247], ["Sn", "2i", 0.4611, 0.3784, 0.7341], ["C", "2i", 0.0357, 0.9394, 0.7044], ["C", "2i", 0.089, 0.0537, 0.1408], ["C", "2i", 0.1499, 0.0737, 0.3611], ["C", "2i", 0.1838, 0.5611, 0.7828], ["C", "2i", 0.1763, 0.6404, 0.339], ["C", "2i", 0.29, 0.165, 0.2561], ["C", "2i", 0.3393, 0.2099, 0.0064], ["S", "2i", 0.2947, 0.1736, 0.8528], ["S", "2i", 0.4946, 0.332, 0.0018], ["Cl", "2i", 0.4195, 0.3114, 0.5131]], "relaxed_in": "r²SCAN+rVV10", "starting_structure": "a measured one from the Crystallography Open Database"}, "values": {"sites": {"N": {"Vzz_1e21_V_per_m2": -6.72, "asymmetry": 0.03, "isotope": "14N", "quadrupole_coupling_size_MHz": 3.32, "highest_NQR_line_MHz": 2.51}, "H1": {"Vzz_1e21_V_per_m2": 2.69, "asymmetry": 0.05, "isotope": "2H", "quadrupole_coupling_size_MHz": 0.186, "highest_NQR_line_MHz": 0.142}, "H2": {"Vzz_1e21_V_per_m2": 2.81, "asymmetry": 0.01, "isotope": "2H", "quadrupole_coupling_size_MHz": 0.194, "highest_NQR_line_MHz": 0.146}, "H3": {"Vzz_1e21_V_per_m2": 2.85, "asymmetry": 0.02, "isotope": "2H", "quadrupole_coupling_size_MHz": 0.197, "highest_NQR_line_MHz": 0.149}, "H4": {"Vzz_1e21_V_per_m2": 2.83, "asymmetry": 0.01, "isotope": "2H", "quadrupole_coupling_size_MHz": 0.196, "highest_NQR_line_MHz": 0.148}, "H5": {"Vzz_1e21_V_per_m2": 2.93, "asymmetry": 0.02, "isotope": "2H", "quadrupole_coupling_size_MHz": 0.203, "highest_NQR_line_MHz": 0.153}, "H6": {"Vzz_1e21_V_per_m2": 2.71, "asymmetry": 0.02, "isotope": "2H", "quadrupole_coupling_size_MHz": 0.187, "highest_NQR_line_MHz": 0.141}, "H7": {"Vzz_1e21_V_per_m2": 2.93, "asymmetry": 0.02, "isotope": "2H", "quadrupole_coupling_size_MHz": 0.202, "highest_NQR_line_MHz": 0.153}, "H8": {"Vzz_1e21_V_per_m2": 2.61, "asymmetry": 0.04, "isotope": "2H", "quadrupole_coupling_size_MHz": 0.181, "highest_NQR_line_MHz": 0.137}, "H9": {"Vzz_1e21_V_per_m2": 2.92, "asymmetry": 0.01, "isotope": "2H", "quadrupole_coupling_size_MHz": 0.202, "highest_NQR_line_MHz": 0.152}, "H10": {"Vzz_1e21_V_per_m2": 2.9, "asymmetry": 0.01, "isotope": "2H", "quadrupole_coupling_size_MHz": 0.2, "highest_NQR_line_MHz": 0.151}, "H11": {"Vzz_1e21_V_per_m2": 2.7, "asymmetry": 0.05, "isotope": "2H", "quadrupole_coupling_size_MHz": 0.187, "highest_NQR_line_MHz": 0.142}, "H12": {"Vzz_1e21_V_per_m2": 2.85, "asymmetry": 0.02, "isotope": "2H", "quadrupole_coupling_size_MHz": 0.197, "highest_NQR_line_MHz": 0.148}, "H13": {"Vzz_1e21_V_per_m2": 2.71, "asymmetry": 0.02, "isotope": "2H", "quadrupole_coupling_size_MHz": 0.188, "highest_NQR_line_MHz": 0.142}, "H14": {"Vzz_1e21_V_per_m2": 2.73, "asymmetry": 0.05, "isotope": "2H", "quadrupole_coupling_size_MHz": 0.189, "highest_NQR_line_MHz": 0.144}, "Sn": {"Vzz_1e21_V_per_m2": -38.2, "asymmetry": 0.4}, "C1": {"Vzz_1e21_V_per_m2": 1.02, "asymmetry": 0.86}, "C2": {"Vzz_1e21_V_per_m2": 3.51, "asymmetry": 0.1}, "C3": {"Vzz_1e21_V_per_m2": 0.99, "asymmetry": 0.69}, "C4": {"Vzz_1e21_V_per_m2": 0.87, "asymmetry": 0.18}, "C5": {"Vzz_1e21_V_per_m2": 0.91, "asymmetry": 0.34}, "C6": {"Vzz_1e21_V_per_m2": 3.58, "asymmetry": 0.1}, "C7": {"Vzz_1e21_V_per_m2": 2.22, "asymmetry": 0.31}, "S1": {"Vzz_1e21_V_per_m2": 18.4, "asymmetry": 0.48, "isotope": "33S", "quadrupole_coupling_size_MHz": 30.9, "highest_NQR_line_MHz": 16.0}, "S2": {"Vzz_1e21_V_per_m2": 19.3, "asymmetry": 0.31, "isotope": "33S", "quadrupole_coupling_size_MHz": 32.3, "highest_NQR_line_MHz": 16.4}, "Cl": {"Vzz_1e21_V_per_m2": 13.1, "asymmetry": 0.15, "Vzz_axis": "towards a neighbouring Sn", "isotope": "35Cl", "quadrupole_coupling_size_MHz": 26.0, "highest_NQR_line_MHz": 13.0}}}, "ground_state": {"method": "r²SCAN+rVV10", "program": "dft", "energy_above_hull_meV_per_atom": 161, "magnetic_order": "none"}, "notes_on_the_results": {"notes": ["By Löwdin's projections, Cl's p orbital along the axis of Vzz holds 1.69 electrons, and the two across it 1.94 each on average. These counts move charge from anions to cations, so they compare only between sites with like neighbours, and to about 0.03 electron. In our tests such counts followed large changes of a gradient, but not always those of about 10%.", "Where the asymmetry is near 1, Vzz's sign and axis say little.", "The remaining notes are on the crystal's structure and ground state.", "Its volume ends 8% smaller than in the measured structure from which it began. The calculation leaves out thermal and zero-point expansion."]}, "run_times": {"this_property": ["r²SCAN+rVV10 single point with electric field gradients (52 atoms, 84 k-points): 24 s on 16 vCPUs (AMD EPYC).", "r²SCAN+rVV10 single point (52 atoms, 84 k-points): 30 s on 16 vCPUs (AMD EPYC).", "Together these used 14 vCPU-minutes."]}}